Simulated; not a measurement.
{"formula": "Sr2Pt4Zn3Ge", "space_group": "P-4m2", "property": "optical response and colour of a metal", "method": {"name": "r²SCAN", "program": "dft", "known_error": "In our tests on 21 metals, its reflectance near 633 nm missed the measured one by 4 percentage points in the median, but by 19 to 28 in copper, TiN and AuAl₂, and in an earlier test by 38 in VN."}, "notes": ["The spectrum is that of independent particles, without local fields or spin–orbit coupling. The free electrons' damping isn't calculated, but taken as 0.1 eV. The transitions between bands are smeared by 0.1 eV, and their lifetimes, which would smooth peaks and dips, are left out.", "A reflectance is a flat surface's at normal incidence, and the colour is that of its mirror reflection in daylight. They and ε are means over polarisations. The film is free-standing and has that mean ε, and the sunlight is AM1.5G. The sphere is far smaller than the wavelength, and a value for a range is a mean over photon energy.", "The lowest plasmon is taken as the first energy at which ε₁ rises through zero with an ε₂ under 2, or under 5 if that zero is sharp. The strongest peak of energy loss can lie far higher. Over 8 eV ε₁ often grazes zero, so the plasmon can be many eV wide, and another zero could have counted. Its energy hasn't been tested against measurement."], "structure": {"cell": {"a": 4.368, "c": 10.224}, "sites": [["Sr", "2g", 0, 0.5, 0.2421], ["Pt", "1a", 0, 0, 0], ["Pt", "1b", 0.5, 0.5, 0], ["Pt", "2g", 0, 0.5, 0.6222], ["Zn", "1c", 0.5, 0.5, 0.5], ["Zn", "2g", 0, 0.5, 0.8704], ["Ge", "1d", 0, 0, 0.5]], "relaxed_in": "r²SCAN", "starting_structure": "a calculated one from the Alexandria database"}, "values": {"unscreened_plasma_energy_of_free_electrons_eV": 4.43, "least_unscreened_plasma_energy_over_polarisations_eV": 2.73, "polarisation_of_plasmon_and_onset": "across c", "lowest_plasmon_eV": 11.72, "interband_onset_eV": null, "reflectance_percent": {"450 nm": 51, "550 nm": 60, "633 nm": 62, "650 nm": 62}, "permittivity_at_633_nm": {"ε1": -7.7, "ε2": 16}, "interband_ε2": {"0.5 eV": 76, "0.75 eV": 43, "1 eV": 29, "1.25 eV": 31, "1.5 eV": 26, "2 eV": 15, "3 eV": 9.3, "5 eV": 4.8}, "plasmonic_quality_−ε1/ε2_at_633_nm": 0.48, "colour_CIELAB": {"L*": 81, "a*": -2, "b*": 7, "C*": 8}, "sunlight_absorbed_by_an_opaque_piece_percent": 36, "daylight_through_a_10_nm_film_percent": 30, "width_of_hyperbolic_range_eV": 0.0, "absorption_of_a_small_sphere_in_water_um2_per_um3": {"400 to 700 nm": 23, "700 to 1350 nm": 4.8}, "mean_interband_ε2_from_800_to_2500_nm": 38}, "ground_state": {"method": "r²SCAN", "program": "dft", "energy_above_hull_meV_per_atom": 50, "magnetic_order": "none"}, "notes_on_the_results": {"notes": ["The free electrons' plasma energy is 4.43 eV (5.1 across c and 2.7 along c). The plasmon is given for light polarised across c, where the crystal conducts best. That polarisation's ε₁ first rises through zero at 5.48 eV, but with an ε₂ of 3.8 that is too damped to count as a plasmon. With such a loss a zero counts only if its width is under a fifth of its energy, and this one's width is 5.07 eV. The lowest zero that is sharp, or has little loss, is the plasmon at 11.72 eV.", "For light polarised across c, the ε₂ of the transitions between bands is already over 1 at 0.3 eV, the lowest energy that is looked at, so no onset is given. A clear window, in which it stays under 1 just above the plasmon, is looked for only where the plasmon lies under 5 eV.", "The absorption of a small sphere of it in water has no strong, clear peak between 0.5 and 5 eV, but rises to 83 μm² per μm³ by 5 eV. The sphere's plasmon needs ε₁ near −3.5 and a small ε₂.", "From 3.81 eV to 5.48 eV, ε₁ is negative for one polarisation and positive for another, and that is the widest of several such stretches. But to count as hyperbolic it has to be larger in size than ε₂ in both, and no such range is 0.05 eV wide. Within that stretch it comes nearest at 4.44 eV, where ε is −1.2 + 4.6i across c and 1.5 + 5.5i along c."]}, "run_times": {"this_property": ["r²SCAN single point with independent-particle optics (10 atoms, 294 k-points, 147-point k-mesh for the optics, 160 bands, k·p interpolation between the k-points): 1.7 min on 4 vCPUs (AMD EPYC)."]}}